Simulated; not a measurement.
{"formula": "Zr3NiRhPtAl3", "space_group": "P-6", "property": "plasma frequency and Fermi velocity", "method": {"name": "r²SCAN", "program": "The DFT code and BoltzTraP2 26.3.1", "known_error": "In our tests on 28 metals, its plasma frequencies missed the measured ones by 13% in the median and were mostly too high, most of all in the magnets Fe and FeSn, at 1.7 and 2.6 times the measured."}, "notes": ["BoltzTraP2 interpolated the bands from 150 irreducible k-points. The sums over the Fermi surface are at 300 K, without spin–orbit coupling. The plasma frequency is Drude's, unscreened. All electrons are taken to have one mean free path λ, which isn't calculated. Correlations that make electrons heavier are left out."], "caution": "Some of these results are doubtful; see the notes after them.", "structure": {"cell": {"a": 7.131, "c": 3.456}, "sites": [["Zr", "3j", 0.0082, 0.4054, 0], ["Ni", "1a", 0, 0, 0], ["Rh", "1d", "1/3", "2/3", 0.5], ["Pt", "1f", "2/3", "1/3", 0.5], ["Al", "3k", -0.0014, 0.7542, 0.5]], "relaxed_in": "r²SCAN", "starting_structure": "a calculated one from the Open Quantum Materials Database"}, "values": {"plasma_frequency_eV": 3.17, "rms_fermi_velocity_1e5_m_per_s": 3.64, "resistivity_times_mean_free_path_1e-16_ohm_m2": 23.5, "lowest_plasma_frequency_eV": 1.15, "highest_plasma_frequency_eV": 5.25, "resistivity_times_mean_free_path_along_best_axis_1e-16_ohm_m2": 9.29, "resistivity_times_mean_free_path_along_worst_axis_1e-16_ohm_m2": 98.7}, "ground_state": {"method": "r²SCAN", "program": "dft", "energy_above_hull_meV_per_atom": 0, "magnetic_order": "none"}, "notes_on_the_results": {"notes": ["The plasma frequency is 1.15 eV in the ab plane and 5.25 along c, with a root mean square of 3.17. On their own k-mesh, these sums have 0.49 states per eV and atom at the Fermi level.", "The resistivity times λ is 98.7 × 10⁻¹⁶ Ω m² in the ab plane and 9.29 along c, with a harmonic mean of 23.5.", "Its free electrons move almost only along one direction. Such a metal often opens a gap by a Peierls distortion, which needs a larger cell or less symmetry than the relaxation allows."]}, "run_times": {"this_property": ["r²SCAN single point with band energies (9 atoms, 396 k-points, bands at 72 k-points): 22 s on 4 vCPUs (AMD EPYC).", "r²SCAN single point with band energies, 2 runs (9 atoms, 396 k-points): 11 s (bands at 150 k-points) and 21 s (bands at 320 k-points) on 16 vCPUs (AMD EPYC).", "BoltzTraP2, band interpolation and Boltzmann transport, 2 runs (9 atoms): 5 s (5 bands, 72 irreducible k-points) and 5 s (6 bands, 150 irreducible k-points) on 4 vCPUs (AMD EPYC).", "Together these used 11 vCPU-minutes."]}}